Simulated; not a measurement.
{"formula": "CaZnF4", "space_group": "I4_1/a", "property": "Seebeck coefficient against doping and temperature", "of": {"carriers": "holes"}, "method": {"name": "Boltzmann equation at a constant relaxation time, on HSE06's bands with spin–orbit coupling, as our own script fitted them to its levels and r²SCAN's", "program": "The DFT code and BoltzTraP2 26.3.1"}, "notes": ["BoltzTraP2 interpolated the bands from 97 k-points that symmetry leaves distinct, and misses further points near the edges by about 2 meV.", "Each mass is that of one parabolic band with as many holes and the same conductivity or Seebeck coefficient.", "The values without an axis are for grains of all orientations side by side.", "While one sign of carrier conducts, the coefficient depends on how the relaxation time changes with energy, and not on its length. The second set of values has scattering in proportion to the density of states, which in doped crystals missed measurements by more, nearly always falling short, and sometimes had the wrong sign.", "Doping only moves the Fermi level in the static crystal's bands, which is crude at 10²¹ per cm³. Phonon drag and polarons are left out, and whether the crystal can be so doped or so heated isn't calculated.", "The remaining notes are on the crystal's structure and ground state.", "The gap of a halide in r²SCAN is typically 25 to 35% too narrow, by our tests."], "caution": "Some of these results are doubtful; see the notes after them.", "structure": {"origin_choice": 2, "cell": {"a": 5.256, "c": 10.988}, "sites": [["Ca", "4a", 0, 0.25, 0.125], ["Zn", "4b", 0, 0.25, 0.625], ["F", "16f", 0.1795, 0.0095, 0.2857]], "relaxed_in": "r²SCAN", "starting_structure": "a measured one from the Crystallography Open Database"}, "values": {"net_doping_per_cm3": [1e+18, 1e+19, 1e+20, 1e+21], "seebeck_coefficient_microvolt_per_K": {"300 K": [780, 582, 387, 207], "600 K": [858, 660, 462, 264], "900 K": [892, 694, 495, 297]}, "seebeck_coefficient_with_scattering_by_density_of_states_microvolt_per_K": {"300 K": [649, 451, 257, 94], "600 K": [788, 589, 392, 204], "900 K": [855, 657, 459, 265]}, "seebeck_coefficient_by_axis_microvolt_per_K": {"a": {"300 K": [796, 598, 402, 218], "600 K": [866, 668, 470, 272], "900 K": [899, 701, 502, 304]}, "c": {"300 K": [744, 546, 352, 179], "600 K": [833, 634, 436, 240], "900 K": [867, 669, 471, 272]}}, "conductivity_over_relaxation_time_1e18_per_ohm_m_s": {"300 K": [0.0044, 0.043, 0.43, 3.8], "600 K": [0.0026, 0.026, 0.26, 2.4], "900 K": [0.0019, 0.019, 0.18, 1.8]}, "conductivity_over_relaxation_time_by_axis_1e18_per_ohm_m_s": {"a": {"300 K": [0.0045, 0.045, 0.45, 4.1], "600 K": [0.0029, 0.029, 0.29, 2.8], "900 K": [0.0022, 0.022, 0.22, 2.1]}, "c": {"300 K": [0.004, 0.04, 0.39, 3.1], "600 K": [0.0019, 0.019, 0.19, 1.7], "900 K": [0.0012, 0.012, 0.12, 1.1]}}, "fermi_level_below_the_valence_band_top_eV": {"300 K": [-0.16, -0.1, -0.04, 0.02], "600 K": [-0.4, -0.28, -0.16, -0.04], "900 K": [-0.66, -0.48, -0.3, -0.12]}, "conductivity_mass_in_electron_masses": {"300 K": [6.5, 6.5, 6.6, 7.4], "600 K": [11, 11, 11, 12], "900 K": [15, 15, 15, 16]}, "seebeck_mass_in_electron_masses": {"300 K": [9.2, 9.2, 9.4, 10], "600 K": [8.4, 8.4, 8.4, 8.2], "900 K": [7.3, 7.3, 7.3, 7.1]}, "highest_power_factor_over_relaxation_time_1e10_W_per_m_K2_s": {"300 K": 16, "600 K": 17, "900 K": 16}, "doping_at_that_power_factor_per_cm3": {"300 K": 1e+21, "600 K": 1e+21, "900 K": 1e+21}, "seebeck_coefficient_at_that_power_factor_microvolt_per_K": {"300 K": 207, "600 K": 264, "900 K": 297}, "gap_of_these_bands_eV": 7.75}, "ground_state": {"method": "r²SCAN", "program": "dft", "energy_above_hull_meV_per_atom": 13, "magnetic_order": "none"}, "notes_on_the_results": {"notes": ["The holes are so heavy that they may hop rather than move in bands, which the calculation assumes.", "The bands are r²SCAN's, corrected by a fit to HSE06's own levels at 52 k-points. Near the edges the fit misses a point that is left out of it by about 9 meV, on average.", "The bands have a gap of 7.75 eV, against a gap of 6.05 eV in r²SCAN with spin–orbit coupling.", "Within 0.3 eV of their top, the valence bands have maxima at Γ (one valley) and at the zone-boundary point k = (0, 0, 1) (one valley, shared by 2 bands, 0.22 eV lower). Here k is in the reciprocal axes of the conventional cell. Valleys with a barrier of under 15 meV between them count as one.", "The highest power factor is sought among the dopings of 10¹⁷ to 10²¹ per cm³ that give the coefficient the carriers' own sign, and leave the Fermi level within 0.5 eV of the gap. At 300, 600 and 900 K it is still rising at one of those limits.", "The remaining notes are on the crystal's structure and ground state.", "Learned potentials relaxed some other structures of this formula and put them higher, and DFT didn't calculate them, so one may still be lower."], "on_the_method": {"known_error": "In our only tests with gaps over 1 eV in r²SCAN, on three oxides and TiCoSb, whose gaps reach 2.2 eV, it fell short of all 14 measured coefficients, typically by a third."}}, "run_times": {"this_property": ["r²SCAN+SOC single point with band energies, 6 runs (12 atoms, 75 k-points): from 7 s (bands at 6 k-points) to 14 s (bands at 52 k-points) on 16 vCPUs (AMD EPYC), summing to 63 s.", "Gaussian-process model of a hybrid's correction to the bands, 4 runs: 2 to 3 s each on 4 vCPUs (AMD EPYC), summing to 9 s.", "HSE06+SOC single point with band energies, 3 runs (12 atoms, 32 k-points, light settings): from 79 s (bands at 13 k-points) to 94 s (bands at 18 k-points) on 16 vCPUs (AMD EPYC), summing to 4.4 min.", "BoltzTraP2, band interpolation and Boltzmann transport (12 atoms, 15 bands, 97 irreducible k-points): 10 s on 4 vCPUs (AMD EPYC).", "BoltzTraP2, band interpolation and search for valleys (12 atoms, 15 bands, 97 irreducible k-points): 4 s on 4 vCPUs (AMD EPYC).", "Together these used 88 vCPU-minutes."]}}